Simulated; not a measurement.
{"formula": "Ba5Pt", "space_group": "Pmma", "property": "electric field gradients and quadrupole couplings", "method": {"name": "r²SCAN", "program": "dft", "known_error": "These runs use the DFT code's usual PAW data, as the ground state did."}, "notes": ["The gradients are for atoms at rest. Vzz is the tensor's principal value of largest size. A coupling is the size of eQVzz/h, for the isotope's tabulated quadrupole moment Q (Stone, IAEA, INDC(NDS)-0833, 2021). A site's number counts its element's sites in the structure's order.", "Spin–orbit coupling is left out, which can move the gradients at and beside Pt. In our tests it moved some heavy elements' by next to nothing, and Bi's in Bi₂Se₃ by over half.", "We haven't compared a gradient at Pt with measurement, so the known error doesn't cover it.", "The gradients are those of the magnetic state, whose order, uneven filling of the orbitals or slight distortion can give a site a gradient or an asymmetry that the structure's symmetry forbids. Where it makes a site's atoms differ, the largest is given. An NQR line leaves out the hyperfine field of that order, which would split it.", "The remaining notes are on the crystal's structure and ground state.", "r²SCAN can give a metal moments that are too large, or that the real one lacks, and can choose the wrong order."], "caution": "Some of these results are doubtful; see the notes after them.", "values": {"sites": {"Ba1": {"Vzz_1e21_V_per_m2": -6.26, "asymmetry": 0.07, "isotope": "137Ba", "quadrupole_coupling_size_MHz": 35.7, "highest_NQR_line_MHz": 17.9}, "Ba2": {"Vzz_1e21_V_per_m2": null}, "Ba3": {"Vzz_1e21_V_per_m2": 8.32, "asymmetry": 0.13, "isotope": "137Ba", "quadrupole_coupling_size_MHz": 47.5, "highest_NQR_line_MHz": 23.8}, "Ba4": {"Vzz_1e21_V_per_m2": 4.67, "asymmetry": 0.38, "isotope": "137Ba", "quadrupole_coupling_size_MHz": 26.6, "highest_NQR_line_MHz": 13.6}, "Pt": {"Vzz_1e21_V_per_m2": 12.8, "asymmetry": 0.44, "Vzz_axis": "along b"}}}, "structure": {"cell": {"a": 12.302, "b": 4.641, "c": 10.864}, "sites": [["Ba", "2a", 0, 0, 0], ["Ba", "2e", 0.25, 0, 0.3827], ["Ba", "2f", 0.25, 0.5, 0.0345], ["Ba", "4j", 0.0884, 0.5, 0.6959], ["Pt", "2e", 0.25, 0, 0.8339]], "relaxed_in": "r²SCAN", "starting_structure": "a calculated one from the Alexandria database"}, "ground_state": {"method": "r²SCAN", "program": "dft", "energy_above_hull_meV_per_atom": null, "magnetic_order": "ferromagnetic", "kind_of_order_is_decided_in_this_method": false}, "notes_on_the_results": {"notes": ["In 10²¹ V/m², Vzz comes out as +0.23 (asymmetry 0.40) at Ba2. That isn't given as a value, since it changes much with the k-points.", "The gradient at Pt is what is left of large parts that cancel.", "At Ba1, Ba3 and Ba4, a coarser mesh of k-points may change the gradient by up to a quarter, or by 0.04 × 10²¹ V/m² where it is small.", "The remaining notes are on the crystal's structure and ground state.", "The magnetic order is undecided, since the lowest states are too close to rank with confidence.", "We don't give the energy above the hull, which is in doubt."]}, "run_times": {"this_property": ["r²SCAN single point with electric field gradients (12 atoms, 330 k-points, spin-polarised): 2.6 min on 16 vCPUs (Intel Xeon).", "r²SCAN single point with electric field gradients on a coarser k-mesh as a check (12 atoms, 144 k-points, spin-polarised): 5.2 min on 4 vCPUs (Intel Xeon).", "Together these used 62 vCPU-minutes."]}}